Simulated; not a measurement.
{"formula": "VO2", "space_group": "P1", "property": "piezoelectric response", "method": {"name": "r²SCAN+U (U = 1 eV on V), from the Berry phases and stresses of strained cells, the Born charges and the vibrations at Γ, at 0 K, with those charges from Berry phases, and with the electronic permittivity in HSE06, in its magnetic order", "program": "dft", "known_error": "In our tests of r²SCAN on three crystals like wurtzite, d₃₃ was 2 to 20% from the measured one, and a soft crystal's coefficients, or those whose electrons' and atoms' parts largely cancel, can be much further off; none of those tests was on a magnet."}, "notes": ["Perturbation theory here doesn't take r²SCAN with spin, so the electronic permittivity, on which k² and g rest in part, is HSE06's. In our tests HSE06's electronic permittivity was 5% below the measured one in MnO, and 7 to 25% below PBEsol+U's in four oxides.", "The coefficients are the independent ones of one domain, in Voigt's notation, with x along a and y in the plane of a and b. e is for a held strain, and d for a free crystal. Both change sign in the inverted crystal.", "The remaining notes are on the crystal's structure and ground state.", "r²SCAN+U can choose the wrong magnetic order, or give one to a crystal that really has none.", "A U can give moments to a compound with one d electron that really has none, as it does the metal SrVO₃, and VO₂, whose ions really pair.", "With a U, an order of the d orbitals can distort a crystal far more than it really does."], "caution": "The crystal's structure or ground state is in some doubt; see the notes after the results.", "structure": {"cell": {"a": 4.527, "b": 7.328, "c": 7.349, "alpha": 60.96, "beta": 89.51, "gamma": 89.96}, "sites": [["V", "1a", 0, 0, 0], ["V", "1a", 0.0004, 0.6836, 0.8184], ["V", "1a", 0.4875, 0.601, 0.2102], ["V", "1a", 0.4916, 0.391, 0.688], ["V", "1a", 0.5051, 0.8527, 0.4249], ["V", "1a", 0.5069, 0.2873, 0.1165], ["V", "1a", 0.9883, 0.1641, 0.5202], ["O", "1a", 0.2331, 0.8999, 0.5714], ["O", "1a", 0.2362, 0.1947, 0.732], ["O", "1a", 0.2385, 0.7512, 0.0238], ["O", "1a", 0.2531, 0.0412, 0.1554], ["O", "1a", 0.2626, 0.4765, 0.8712], ["O", "1a", 0.2699, 0.3287, 0.296], ["O", "1a", 0.3213, 0.6066, 0.444], ["O", "1a", 0.7294, 0.2265, 0.9277], ["O", "1a", 0.7292, 0.813, 0.2033], ["O", "1a", 0.7349, 0.6551, 0.6425], ["O", "1a", 0.7393, 0.0944, 0.3472], ["O", "1a", 0.749, 0.5218, 0.0557], ["O", "1a", 0.7506, 0.363, 0.4919], ["O", "1a", 0.8374, 0.9432, 0.7805]], "relaxed_in": "r²SCAN+U (U = 1 eV on V)", "starting_structure": "a calculated one from the Open Quantum Materials Database"}, "values": {"largest_longitudinal_e_C_per_m2": 1.72, "largest_longitudinal_d_pC_per_N": 8.4, "largest_shear_d_pC_per_N": 13.2, "size_of_hydrostatic_d_pC_per_N": 6.7, "largest_longitudinal_g_mV_m_per_N": 27.8, "largest_thickness_coupling_k2_percent": 3.8, "largest_shear_thickness_coupling_k2_percent": 4.5, "largest_clamped_film_e31f_C_per_m2": 1.52, "largest_harvesting_figure_GPa": 7.4, "e_C_per_m2": {"e11": -0.99, "e12": -1.57, "e13": -0.3, "e14": 0.76, "e15": 0.27, "e16": 0.04, "e21": 0.27, "e22": -0.24, "e23": 0.74, "e24": 0.11, "e25": 0.13, "e26": -0.72, "e31": -0.01, "e32": 0.13, "e33": 0.02, "e34": 0.28, "e35": -0.54, "e36": 0.48}, "d_pC_per_N": {"d11": -3.4, "d12": -5.0, "d13": 1.9, "d14": 8.6, "d15": 1.4, "d16": 0.6, "d21": 1.0, "d22": -2.5, "d23": 3.3, "d24": 0.6, "d25": 1.5, "d26": -9.6, "d31": -0.7, "d32": 0.5, "d33": -0.2, "d34": 3.7, "d35": -6.1, "d36": 6.3}}, "ground_state": {"method": "r²SCAN+U", "program": "dft", "energy_above_hull_meV_per_atom": 33, "magnetic_order": "ferromagnetic"}, "notes_on_the_results": {"notes": ["Elastic constants, with the atoms free and no field: C₁₁ = 212, C₁₂ = 104, C₁₃ = 98.9, C₂₂ = 309, C₂₃ = 109, C₃₃ = 292, C₄₄ = 99.4, C₅₅ = 92.1 and C₆₆ = 78.4 GPa, among others.", "The longitudinal e is largest in size along (x, y, z) = (0.66, −0.62, 0.43), at −1.72 C/m². Of that, −0.01 comes from the electrons with the atoms held, and −1.71 from the atoms' shifts.", "A plate's most nearly longitudinal thickness vibration has a coupling k² of up to 3.8%, with the plate's normal along (x, y, z) = (0.69, −0.55, 0.46). Along it, the static permittivity with the cell held is 35.9, and the stiffness against stretching is 236 GPa. A shear thickness vibration's k² is up to 4.5%, with the normal along (x, y, z) = (−0.03, −0.78, 0.62). Its motion is along (x, y, z) = (0.94, 0.14, 0.32), with an e of 1.04 C/m² in size and a stiffness at zero field of 81.4 GPa. The static permittivity along that normal is 31.9.", "In a film that its substrate holds in the plane, the transverse coefficient e₃₁,f, which is the charge on its faces for a stretch in the plane, is up to 1.52 C/m² in size, with the film's normal along (x, y, z) = (0.91, 0.20, 0.36). With that normal, e₃₁,f is −1.52 C/m² for a stretch along (x, y, z) = (−0.03, 0.90, −0.43), against +0.29 for one across that. Of the −1.52, −0.46 comes from the electrons with the atoms held, and −1.06 from the atoms' shifts. The harvesting figure e₃₁,f²/ε is up to 7.4 GPa, with the normal along (x, y, z) = (0.92, 0.19, 0.34), where the film's relative permittivity is 35.3.", "In size, the largest longitudinal d is 8.4 pC/N, along (x, y, z) = (0.63, −0.60, 0.49). The largest voltage coefficient g of a plate with electrodes on its faces, which is d over the free crystal's permittivity, both along its normal, is 27.8 mV m/N, along (x, y, z) = (0.60, 0.73, −0.32). The largest shear coefficient of any cut is 13.2 pC/N in size, with the field along (x, y, z) = (0.00, −0.83, 0.55), and the shear in a plane that contains the field. The hydrostatic coefficient, which is the polarisation that an equal pressure on all sides gives, is 6.7 pC/N in size.", "For comparison, the crystal was relaxed again and calculated wholly in PBEsol, with a U of 2.4 eV on V. Its volume there is 1.0% smaller. Its gap on the k-mesh is then 0.39 eV. That gives a largest longitudinal e of 2.11 C/m² and d of 10.4 pC/N. That relaxation, and any run in PBEsol with phonons or Berry phases, count in this record's times, but not in its values.", "The remaining notes are on the crystal's structure and ground state.", "The crystal's relaxation began in space group P3 with 21 atoms in the primitive cell, and didn't keep that symmetry.", "The crystal lies 33 meV per atom above another structure of this formula, one from our own calculations in space group P2_1/c.", "Another structure of this formula, a measured one (COD 3000344) in space group P2_1/c, lies 24 meV per atom below the crystal."]}, "run_times": {"this_property": ["r²SCAN+U finite-difference Γ-point phonons with their ground state (21 atoms, 200 k-points, spin-polarised): 2.0 h on 16 vCPUs (Intel Xeon).", "r²SCAN+U single point with Berry-phase polarisation, 140 runs (21 atoms, spin-polarised): from 53 s (200 k-points) to 4.5 min (420 k-points) on 16 vCPUs (Intel Xeon), summing to 3.7 h.", "HSE06 single point (21 atoms, 45 k-points, spin-polarised): 11 min on 16 vCPUs (Intel Xeon).", "HSE06 DFPT permittivity and Born charges with their ground state (21 atoms, 45 k-points, further k-points of its own for the field's response, spin-polarised): 18 min on 32 vCPUs (Intel Xeon).", "PBEsol+U single point, 4 runs (21 atoms, spin-polarised): from 29 s (36 k-points, light settings) to 60 s (45 k-points) on 4 vCPUs (Intel Xeon), summing to 3.0 min.", "PBEsol+U single point (21 atoms, 288 k-points, spin-polarised): 92 s on 16 vCPUs (Intel Xeon).", "PBEsol+U search for the lowest filling of the orbitals, 2 runs (21 atoms, 12 k-points, spin-polarised, light settings): 25 s to 3.9 min each on 4 vCPUs (Intel Xeon).", "PBEsol+U relaxation, 2 runs (21 atoms, spin-polarised): 75 s (200 k-points, 2 steps) and 1.8 min (96 k-points, 10 steps) on 16 vCPUs (Intel Xeon).", "PBEsol+U single point with band energies, 3 runs (21 atoms, 200 k-points, spin-polarised): from 50 s (bands at 30 k-points) to 1.8 min (bands at 346 k-points) on 16 vCPUs (Intel Xeon), summing to 3.5 min.", "PBEsol+U DFPT Γ-point phonons, permittivity and Born charges with their ground state (21 atoms, 200 k-points, further k-points of its own for the field's response, spin-polarised): 24 min on 16 vCPUs (Intel Xeon).", "PBEsol+U single point with Berry-phase polarisation, 13 runs (21 atoms, 490 k-points, spin-polarised): 2.2 to 3.8 min each on 16 vCPUs (Intel Xeon), summing to 40 min.", "Together these used 123 vCPU-hours."]}}